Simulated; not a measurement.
{"formula": "Ag2CdO4", "space_group": "I4_1/a", "property": "band gap", "method": {"name": "HSE06, without phonons or spin–orbit coupling, but for the values that name the coupling", "program": "dft", "known_error": "In our one test on a compound with trivalent Cu, Ag or Au, the mixed-valent AgO, HSE06's gap was a few tenths of an eV narrower than the measured one, though it often overstates other metals' gaps between d levels."}, "notes": ["Coordinates of k are in the reciprocal axes of the conventional cell."], "values": {"band_gap_eV": 2.15, "gap_type": "direct", "valence_top_at": "Γ", "conduction_bottom_at": "Γ", "least_direct_gap_eV": 2.15, "band_gap_with_spin_orbit_eV": 2.15}, "structure": {"origin_choice": 2, "cell": {"a": 5.874, "c": 10.032}, "sites": [["Ag", "8c", 0, 0, 0], ["Cd", "4b", 0, 0.25, 0.625], ["O", "16f", 0.1541, 0.0503, 0.8245]], "relaxed_in": "r²SCAN", "starting_structure": "a guess, made by putting other elements into another crystal's structure, and relaxing or resizing it with learned potentials"}, "ground_state": {"method": "r²SCAN", "program": "dft", "energy_above_hull_meV_per_atom": 0, "band_gap_eV": 1.11, "magnetic_order": "none"}, "notes_on_the_results": {"notes": ["The valence bands are as high at a point near k = (0.17, 0.1, 0.06), to within 0.01 eV.", "Spin–orbit coupling doesn't change the gap in r²SCAN on this structure, and so is taken not to change HSE06's.", "In hindsight, the test on AgO probably shows no error of HSE06's."]}, "run_times": {"this_property": ["HSE06 single point with band energies (14 atoms, 5×5×5 k-mesh, bands at 2 k-points): 68 s on 16 vCPUs (AMD EPYC).", "r²SCAN+SOC single point with band energies (14 atoms, 4×4×4 k-mesh, with a search for the band edges): 2.6 min on 16 vCPUs (Intel Xeon).", "Together these used 60 vCPU-minutes.", "Of these, the runs added for a study of the band edges with spin–orbit coupling used 42 vCPU-minutes."]}}